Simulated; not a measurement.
{"material": "amorphous Y₀.₉Al₀.₁O₁.₅ on InGaAs₂", "family": "amorphous insulators on silicon, germanium and other cubic channels", "design": {"channel": "InGaAs2", "host": "Y", "guest": "Al", "share": 0.1, "nitrogen": 0}, "what": "one periodic stack of amorphous Y₀.₉Al₀.₁O₁.₅ and InGaAs₂(001), with two interfaces", "formula": "Al6Ga24In24Y50As40O96", "method": "A stack is periodic, with two abrupt interfaces on InGaAs₂(001), and has no native oxide, interlayer, hydrogen or fixed charge. Both of the channel's faces end in Ga and In. The insulator has just enough extra anions to take the electrons of the faces' cut bonds. The channel is an unstrained, ordered cell of eight atoms, and not a random alloy. The insulator was melted and quenched between the faces by the learned potential PET-MAD, with every mass set to 25 u, under restraints that keep the channel whole, its back bonds free of anions, the anions apart and the film unpolarised. Then r²SCAN relaxed it for up to about eight steps at one k-point, with the channel's inner planes held, and lined up the two sides by the potentials at their atoms. The insulator's edges are medians over 6 cells of the glass alone, which PET-MAD quenched and r²SCAN relaxed. They are from PBE0 with 1/ε∞ of exact exchange, in one snapshot of PET-MAD's zero-point and 300 K vibrations. The channel's edges are HSE06's at r²SCAN's lattice, with the valence edge raised as spin–orbit coupling raises r²SCAN's. The code is our DFT code, but for the channel's lattice and spin–orbit shift and the glass's ε∞, which are VASP's.", "check_against_measurements": {"summary": "This method failed its check, against internal photoemission from one group on 12 channels and photoemission from seven groups on silicon. Between channels, a change in the insulator's conduction edge over the channel's valence edge was 0.68 eV off (root mean square), where 0.5 was allowed and predicting no change gives 0.70. A change of insulator was 0.69 eV off for electrons, against 0.64, and 0.87 for holes, against 0.92. Without silica, both were about twice as far off as predicting no change. Against internal photoemission, the conduction edges of insulators other than silica lay 0.5 eV too low on silicon, on average, and 0.5 eV too high on germanium. Barriers for holes were 0.7 eV too high on average, and Al₂O₃'s and HfO₂'s on silicon 0.9 to 2.3 eV too high. Nine of the alloy channels weren't compared, SiGe among them. The channel's gap, which the barrier for electrons subtracts, is unchecked, as are the density, the permittivity and the bonds.", "properties": {}}, "caveats": ["The potential feels no long-range field, and it sets where the ions near the interface end up, and so the interface's dipole. Melting eight pairs again in r²SCAN moved their mean barriers by up to 0.7 eV, and the standard errors leave that out.", "A stack has a gap if r²SCAN gives it over 0.3 eV at its one k-point. The others are averaged in, and the mean is unsound if they are the majority.", "By our own rule, a cell is partly crystallised if its cations' strongest Bragg peak is over half a perfect crystal's. Glassy ones have 0.15 to 0.4 of it, and some lie between.", "The hybrid's gaps of these glasses can miss those of real films by about 2 eV either way. Silica's is 9.9 eV against a measured 8.9 (Afanas'ev and Stesmans, 2000)."], "this_stack": {"electron_barrier_ev": 3.022, "hole_barrier_ev": 2.3, "r2scan_gap_at_one_k_point_ev": 1.393}, "mean_of_all_stacks": {"electron_barrier_ev": 2.742, "hole_barrier_ev": 2.581, "percent_with_a_gap": 100.0}, "partly_crystallised": false, "strongest_bragg_peak_of_the_cations": 0.231, "mean_atom_of_the_channel_faces": {"bonds_to_insulator_anions": 2.062, "bonds_to_insulator_cations": 0.062, "bonds_along_the_face": 0.0, "share_with_under_four_bonds": 0.062}, "largest_force_left_ev_angstrom": 0.102, "quench_ps": 13.8, "structure_from_learned_potential": {"lattice_angstrom": [[11.782, 0.0, 0.0], [0.0, 11.782, 0.0], [0.0, 0.0, 33.018]], "sites_fractional": [["Ga", 0.0211, 0.0683, 0.4427], ["In", 0.2719, 0.2339, 0.4525], ["Ga", 0.0122, 0.4791, 0.4496], ["In", 0.2769, 0.8058, 0.4357], ["Ga", 0.5243, 0.9734, 0.4463], ["In", 0.7606, 0.3133, 0.4516], ["Ga", 0.5271, 0.561, 0.4454], ["In", 0.767, 0.7365, 0.4376], ["As", 0.1355, 0.3658, 0.4051], ["As", 0.4075, 0.1205, 0.405], ["As", 0.1059, 0.9029, 0.4021], ["As", 0.3854, 0.6432, 0.3999], ["As", 0.611, 0.4013, 0.4033], ["As", 0.8768, 0.1621, 0.4016], ["As", 0.6339, 0.8706, 0.3967], ["As", 0.9077, 0.6112, 0.3998], ["Ga", 0.0083, 0.2597, 0.3564], ["In", 0.259, 0.0112, 0.3572], ["Ga", 0.0044, 0.7553, 0.357], ["In", 0.2516, 0.5021, 0.3579], ["Ga", 0.5033, 0.2551, 0.358], ["In", 0.761, 0.0139, 0.3568], ["Ga", 0.507, 0.7558, 0.3542], ["In", 0.7565, 0.5054, 0.3557], ["As", 0.1151, 0.125, 0.3122], ["As", 0.385, 0.375, 0.3122], ["As", 0.1151, 0.625, 0.3122], ["As", 0.385, 0.875, 0.3122], ["As", 0.6151, 0.125, 0.3122], ["As", 0.885, 0.375, 0.3122], ["As", 0.6151, 0.625, 0.3122], ["As", 0.885, 0.875, 0.3122], ["Ga", 0.0, 0.0, 0.2676], ["In", 0.25, 0.25, 0.2676], ["Ga", 0.0, 0.5, 0.2676], ["In", 0.25, 0.75, 0.2676], ["Ga", 0.5, 0.0, 0.2676], ["In", 0.75, 0.25, 0.2676], ["Ga", 0.5, 0.5, 0.2676], ["In", 0.75, 0.75, 0.2676], ["As", 0.1151, 0.375, 0.223], ["As", 0.385, 0.125, 0.223], ["As", 0.1151, 0.875, 0.223], ["As", 0.385, 0.625, 0.223], ["As", 0.6151, 0.375, 0.223], ["As", 0.885, 0.125, 0.223], ["As", 0.6151, 0.875, 0.223], ["As", 0.885, 0.625, 0.223], ["Ga", 0.0, 0.25, 0.1784], ["In", 0.25, 0.0, 0.1784], ["Ga", 0.0, 0.75, 0.1784], ["In", 0.25, 0.5, 0.1784], ["Ga", 0.5, 0.25, 0.1784], ["In", 0.75, 0.0, 0.1784], ["Ga", 0.5, 0.75, 0.1784], ["In", 0.75, 0.5, 0.1784], ["As", 0.1151, 0.125, 0.1338], ["As", 0.385, 0.375, 0.1338], ["As", 0.1151, 0.625, 0.1338], ["As", 0.385, 0.875, 0.1338], ["As", 0.6151, 0.125, 0.1338], ["As", 0.885, 0.375, 0.1338], ["As", 0.6151, 0.625, 0.1338], ["As", 0.885, 0.875, 0.1338], ["Ga", 0.9942, 0.0037, 0.0885], ["In", 0.2469, 0.2526, 0.0879], ["Ga", 0.0033, 0.5031, 0.0875], ["In", 0.2456, 0.7555, 0.09], ["Ga", 0.4968, 0.0013, 0.0897], ["In", 0.7514, 0.2428, 0.0861], ["Ga", 0.5069, 0.492, 0.0908], ["In", 0.7462, 0.7547, 0.0877], ["As", 0.1194, 0.3832, 0.0415], ["As", 0.368, 0.1213, 0.0392], ["As", 0.1135, 0.8836, 0.0423], ["As", 0.3867, 0.6218, 0.0522], ["As", 0.6097, 0.3647, 0.0418], ["As", 0.8812, 0.1142, 0.0378], ["As", 0.6215, 0.8981, 0.0447], ["As", 0.8818, 0.6225, 0.041], ["Ga", 0.9962, 0.256, 0.9989], ["In", 0.2026, 0.0301, 0.99], ["Ga", 0.9716, 0.779, 0.0043], ["In", 0.2775, 0.4983, 0.0017], ["Ga", 0.4677, 0.2651, 0.9959], ["In", 0.8015, 0.9824, 0.9756], ["Ga", 0.5265, 0.7288, 0.0162], ["In", 0.7402, 0.4916, 0.9975], ["O", 0.5986, 0.965, 0.6479], ["O", 0.5048, 0.2535, 0.6617], ["Y", 0.6392, 0.4536, 0.8718], ["O", 0.1345, 0.0142, 0.8917], ["O", 0.443, 0.0358, 0.7194], ["O", 0.6239, 0.0311, 0.4841], ["O", 0.4966, 0.9795, 0.9006], ["O", 0.1493, 0.8555, 0.6421], ["Y", 0.1416, 0.8529, 0.7761], ["O", 0.312, 0.0284, 0.6275], ["O", 0.8115, 0.6439, 0.7858], ["O", 0.9523, 0.3295, 0.5649], ["O", 0.6096, 0.4422, 0.8077], ["O", 0.726, 0.6658, 0.6282], ["O", 0.8908, 0.8986, 0.6348], ["Y", 0.0116, 0.18, 0.5308], ["O", 0.1008, 0.1666, 0.9672], ["Y", 0.6322, 0.8729, 0.8379], ["O", 0.2122, 0.2091, 0.7021], ["O", 0.314, 0.4245, 0.69], ["Y", 0.383, 0.2791, 0.7206], ["O", 0.4055, 0.8921, 0.4699], ["O", 0.7704, 0.4703, 0.7281], ["O", 0.9063, 0.6631, 0.7071], ["O", 0.2329, 0.9056, 0.5609], ["O", 0.6666, 0.8911, 0.9535], ["Y", 0.3107, 0.9222, 0.6872], ["Y", 0.2329, 0.5374, 0.7797], ["Y", 0.1253, 0.1842, 0.7659], ["Y", 0.4184, 0.043, 0.7897], ["O", 0.4671, 0.7655, 0.9619], ["Y", 0.6367, 0.701, 0.9312], ["O", 0.1271, 0.152, 0.4731], ["O", 0.6963, 0.2324, 0.8746], ["O", 0.301, 0.9092, 0.9526], ["O", 0.9195, 0.6051, 0.5476], ["Y", 0.1094, 0.5154, 0.5981], ["O", 0.0321, 0.1101, 0.6447], ["O", 0.4624, 0.5132, 0.4946], ["Al", 0.3412, 0.8699, 0.5217], ["O", 0.4219, 0.8849, 0.8269], ["Y", 0.049, 0.9612, 0.5983], ["Y", 0.9347, 0.0107, 0.6923], ["O", 0.5169, 0.1607, 0.9576], ["O", 0.7926, 0.8799, 0.8052], ["O", 0.1182, 0.2433, 0.8294], ["Y", 0.9033, 0.458, 0.9188], ["O", 0.6563, 0.3277, 0.5063], ["Y", 0.9593, 0.3578, 0.8251], ["O", 0.2332, 0.7722, 0.4948], ["O", 0.2287, 0.7142, 0.807], ["Y", 0.1406, 0.6532, 0.8641], ["O", 0.5187, 0.5627, 0.6584], ["O", 0.9992, 0.8633, 0.7306], ["O", 0.6416, 0.6449, 0.995], ["Y", 0.9411, 0.5441, 0.7554], ["Al", 0.2858, 0.0489, 0.571], ["O", 0.8906, 0.0765, 0.569], ["Y", 0.8117, 0.7948, 0.7449], ["Y", 0.9094, 0.2658, 0.6269], ["O", 0.3628, 0.1246, 0.8526], ["Y", 0.8385, 0.2917, 0.7297], ["Y", 0.1268, 0.3938, 0.6986], ["Y", 0.5697, 0.4082, 0.6279], ["O", 0.9944, 0.6047, 0.8998], ["O", 0.1699, 0.6566, 0.5598], ["O", 0.902, 0.3647, 0.9769], ["Y", 0.3137, 0.3042, 0.8328], ["Y", 0.8227, 0.5377, 0.6659], ["O", 0.9745, 0.6133, 0.6314], ["O", 0.9404, 0.2828, 0.8894], ["O", 0.145, 0.1114, 0.5698], ["O", 0.4784, 0.3434, 0.8755], ["O", 0.666, 0.2208, 0.7371], ["Y", 0.0344, 0.7207, 0.5121], ["O", 0.9274, 0.0652, 0.4869], ["Y", 0.9684, 0.9373, 0.8896], ["Y", 0.1951, 0.1913, 0.6351], ["O", 0.2237, 0.0197, 0.7741], ["O", 0.5816, 0.7141, 0.8105], ["Y", 0.6236, 0.5847, 0.7652], ["Y", 0.8271, 0.9409, 0.5174], ["Y", 0.7506, 0.0151, 0.6105], ["Y", 0.8662, 0.7366, 0.5959], ["Al", 0.3478, 0.3224, 0.5523], ["O", 0.4088, 0.5884, 0.7579], ["O", 0.4152, 0.7504, 0.5465], ["O", 0.0224, 0.7994, 0.8467], ["Al", 0.8327, 0.1714, 0.8853], ["O", 0.0442, 0.5426, 0.8142], ["O", 0.3438, 0.2006, 0.5839], ["O", 0.2998, 0.7587, 0.8892], ["O", 0.7735, 0.9748, 0.727], ["O", 0.8495, 0.0716, 0.9247], ["O", 0.6523, 0.7268, 0.7179], ["O", 0.8925, 0.4088, 0.4787], ["Al", 0.5613, 0.435, 0.5252], ["O", 0.7387, 0.7642, 0.8804], ["O", 0.6163, 0.1214, 0.5789], ["O", 0.4422, 0.2321, 0.7827], ["O", 0.2291, 0.7909, 0.7213], ["O", 0.2974, 0.519, 0.8454], ["O", 0.2476, 0.3484, 0.7684], ["O", 0.7942, 0.1351, 0.6608], ["O", 0.9319, 0.8588, 0.9598], ["Y", 0.5903, 0.7516, 0.6593], ["Y", 0.8695, 0.6716, 0.8478], ["O", 0.9684, 0.8511, 0.5531], ["Y", 0.6266, 0.2599, 0.7995], ["O", 0.9322, 0.3777, 0.6778], ["O", 0.005, 0.3588, 0.7564], ["O", 0.2505, 0.4334, 0.5526], ["Y", 0.823, 0.4517, 0.5465], ["O", 0.4035, 0.0135, 0.5389], ["O", 0.1205, 0.5662, 0.7253], ["Y", 0.2769, 0.5837, 0.5131], ["Y", 0.4099, 0.6902, 0.8317], ["Y", 0.076, 0.7179, 0.6835], ["O", 0.3748, 0.2627, 0.5034], ["O", 0.1106, 0.5651, 0.4798], ["O", 0.648, 0.5385, 0.548], ["Y", 0.5967, 0.7112, 0.535], ["O", 0.4003, 0.7824, 0.6567], ["O", 0.8777, 0.8009, 0.4796], ["O", 0.2141, 0.6153, 0.6428], ["O", 0.6167, 0.0582, 0.8076], ["O", 0.7156, 0.8388, 0.5601], ["O", 0.6279, 0.6646, 0.4697], ["O", 0.9561, 0.1247, 0.7446], ["O", 0.2407, 0.331, 0.8962], ["O", 0.1146, 0.3519, 0.6319], ["Y", 0.818, 0.0583, 0.7906], ["Y", 0.5242, 0.1661, 0.8916], ["O", 0.4871, 0.3727, 0.5662], ["O", 0.756, 0.4007, 0.6161], ["O", 0.5158, 0.5924, 0.8907], ["Al", 0.327, 0.7527, 0.9421], ["Y", 0.3571, 0.6022, 0.6909], ["Y", 0.2744, 0.7603, 0.604], ["Y", 0.6308, 0.0683, 0.7056], ["Y", 0.4838, 0.1067, 0.6234], ["Y", 0.1149, 0.2011, 0.8973], ["O", 0.8985, 0.0744, 0.85], ["O", 0.3912, 0.3861, 0.9718], ["O", 0.8273, 0.479, 0.857], ["O", 0.2761, 0.6107, 0.9506], ["Y", 0.3171, 0.9523, 0.8801], ["O", 0.7306, 0.5171, 0.9338], ["Y", 0.3658, 0.4672, 0.9088], ["Y", 0.5354, 0.1494, 0.5225], ["Y", 0.5027, 0.9638, 0.9647], ["O", 0.8191, 0.2597, 0.7977]]}, "structure_after_r2scan": {"lattice_angstrom": [[11.782, 0.0, 0.0], [0.0, 11.782, 0.0], [0.0, 0.0, 33.018]], "sites_fractional": [["Ga", 0.0134, 0.0599, 0.4439], ["In", 0.2624, 0.223, 0.4545], ["Ga", 0.0031, 0.4711, 0.4508], ["In", 0.268, 0.7955, 0.4379], ["Ga", 0.517, 0.9598, 0.4491], ["In", 0.7517, 0.3058, 0.4527], ["Ga", 0.5166, 0.5529, 0.447], ["In", 0.7574, 0.723, 0.439], ["As", 0.1299, 0.359, 0.4063], ["As", 0.4036, 0.114, 0.4068], ["As", 0.1015, 0.8968, 0.4027], ["As", 0.3807, 0.6391, 0.4001], ["As", 0.6037, 0.3952, 0.4042], ["As", 0.8725, 0.1583, 0.4025], ["As", 0.6295, 0.8639, 0.3983], ["As", 0.9034, 0.6056, 0.4], ["Ga", 0.0044, 0.2562, 0.3569], ["In", 0.2552, 0.0066, 0.3581], ["Ga", 0.0007, 0.7514, 0.3574], ["In", 0.247, 0.4971, 0.3588], ["Ga", 0.4989, 0.2499, 0.3589], ["In", 0.7565, 0.0092, 0.3581], ["Ga", 0.5032, 0.7522, 0.3548], ["In", 0.7506, 0.4994, 0.3565], ["As", 0.1151, 0.125, 0.3122], ["As", 0.385, 0.375, 0.3122], ["As", 0.1151, 0.625, 0.3122], ["As", 0.385, 0.875, 0.3122], ["As", 0.6151, 0.125, 0.3122], ["As", 0.885, 0.375, 0.3122], ["As", 0.6151, 0.625, 0.3122], ["As", 0.885, 0.875, 0.3122], ["Ga", 0.0, 0.0, 0.2676], ["In", 0.25, 0.25, 0.2676], ["Ga", 0.0, 0.5, 0.2676], ["In", 0.25, 0.75, 0.2676], ["Ga", 0.5, 0.0, 0.2676], ["In", 0.75, 0.25, 0.2676], ["Ga", 0.5, 0.5, 0.2676], ["In", 0.75, 0.75, 0.2676], ["As", 0.1151, 0.375, 0.223], ["As", 0.385, 0.125, 0.223], ["As", 0.1151, 0.875, 0.223], ["As", 0.385, 0.625, 0.223], ["As", 0.6151, 0.375, 0.223], ["As", 0.885, 0.125, 0.223], ["As", 0.6151, 0.875, 0.223], ["As", 0.885, 0.625, 0.223], ["Ga", 0.0, 0.25, 0.1784], ["In", 0.25, 0.0, 0.1784], ["Ga", 0.0, 0.75, 0.1784], ["In", 0.25, 0.5, 0.1784], ["Ga", 0.5, 0.25, 0.1784], ["In", 0.75, 0.0, 0.1784], ["Ga", 0.5, 0.75, 0.1784], ["In", 0.75, 0.5, 0.1784], ["As", 0.1151, 0.125, 0.1338], ["As", 0.385, 0.375, 0.1338], ["As", 0.1151, 0.625, 0.1338], ["As", 0.385, 0.875, 0.1338], ["As", 0.6151, 0.125, 0.1338], ["As", 0.885, 0.375, 0.1338], ["As", 0.6151, 0.625, 0.1338], ["As", 0.885, 0.875, 0.1338], ["Ga", 0.9964, 0.001, 0.0888], ["In", 0.2505, 0.2483, 0.0878], ["Ga", 0.0068, 0.4987, 0.0882], ["In", 0.2488, 0.7515, 0.0901], ["Ga", 0.4981, 0.0005, 0.0886], ["In", 0.7523, 0.241, 0.0861], ["Ga", 0.5089, 0.4873, 0.0901], ["In", 0.7495, 0.7507, 0.0874], ["As", 0.1196, 0.3758, 0.0426], ["As", 0.363, 0.1091, 0.0397], ["As", 0.1148, 0.8773, 0.0433], ["As", 0.3849, 0.6139, 0.0523], ["As", 0.6032, 0.352, 0.0417], ["As", 0.8793, 0.1058, 0.04], ["As", 0.6217, 0.8913, 0.0444], ["As", 0.8841, 0.6134, 0.0427], ["Ga", 0.9967, 0.2433, 0.0018], ["In", 0.1992, 0.0141, 0.9875], ["Ga", 0.9738, 0.7684, 0.0066], ["In", 0.2785, 0.4852, 0.0019], ["Ga", 0.4606, 0.2439, 0.9934], ["In", 0.7922, 0.9668, 0.9799], ["Ga", 0.5266, 0.7191, 0.0169], ["In", 0.7421, 0.4786, 0.0016], ["O", 0.5805, 0.9515, 0.6484], ["O", 0.4897, 0.2445, 0.6638], ["Y", 0.6404, 0.4262, 0.8773], ["O", 0.1278, 0.996, 0.8979], ["O", 0.4319, 0.0251, 0.7198], ["O", 0.6155, 0.0115, 0.4885], ["O", 0.4935, 0.9512, 0.8971], ["O", 0.1335, 0.8443, 0.6445], ["Y", 0.1329, 0.8411, 0.7752], ["O", 0.2957, 0.018, 0.6295], ["O", 0.8016, 0.6357, 0.7906], ["O", 0.9287, 0.3082, 0.5667], ["O", 0.6074, 0.4341, 0.8124], ["O", 0.7104, 0.6519, 0.6314], ["O", 0.8747, 0.8828, 0.6372], ["Y", 0.9952, 0.1628, 0.5324], ["O", 0.1, 0.1564, 0.9695], ["Y", 0.6197, 0.8576, 0.8439], ["O", 0.194, 0.2031, 0.7022], ["O", 0.2971, 0.4208, 0.6967], ["Y", 0.3648, 0.2687, 0.7215], ["O", 0.3963, 0.8803, 0.4725], ["O", 0.7584, 0.4581, 0.7329], ["O", 0.8897, 0.6512, 0.7109], ["O", 0.2199, 0.8924, 0.5631], ["O", 0.6643, 0.8725, 0.9541], ["Y", 0.2966, 0.9136, 0.6888], ["Y", 0.2117, 0.5168, 0.7824], ["Y", 0.1101, 0.1731, 0.7666], ["Y", 0.4045, 0.0315, 0.7895], ["O", 0.4662, 0.7466, 0.9628], ["Y", 0.636, 0.6758, 0.934], ["O", 0.1157, 0.1446, 0.4751], ["O", 0.6943, 0.2257, 0.8825], ["O", 0.3014, 0.891, 0.9528], ["O", 0.9181, 0.5837, 0.5529], ["Y", 0.0892, 0.5069, 0.5987], ["O", 0.0118, 0.0992, 0.6461], ["O", 0.4512, 0.5016, 0.4956], ["Al", 0.3294, 0.8573, 0.5242], ["O", 0.395, 0.8716, 0.8232], ["Y", 0.0314, 0.9471, 0.6006], ["Y", 0.9155, 0.9987, 0.6938], ["O", 0.5046, 0.1389, 0.9543], ["O", 0.7697, 0.8754, 0.8075], ["O", 0.1067, 0.224, 0.8312], ["Y", 0.9044, 0.4403, 0.923], ["O", 0.6464, 0.3171, 0.5077], ["Y", 0.95, 0.3421, 0.8287], ["O", 0.2218, 0.7607, 0.4965], ["O", 0.2039, 0.6988, 0.8077], ["Y", 0.134, 0.6386, 0.8675], ["O", 0.5009, 0.5529, 0.6624], ["O", 0.9854, 0.8528, 0.7326], ["O", 0.6455, 0.6349, 0.9998], ["Y", 0.9268, 0.5328, 0.7591], ["Al", 0.2705, 0.0362, 0.573], ["O", 0.8734, 0.0556, 0.5692], ["Y", 0.7981, 0.786, 0.7485], ["Y", 0.8827, 0.2512, 0.6289], ["O", 0.3484, 0.1044, 0.8526], ["Y", 0.8282, 0.2796, 0.7337], ["Y", 0.11, 0.3857, 0.6987], ["Y", 0.5523, 0.4004, 0.63], ["O", 0.9927, 0.5877, 0.9047], ["O", 0.1595, 0.6455, 0.5622], ["O", 0.9, 0.3525, 0.9819], ["Y", 0.3042, 0.2855, 0.8342], ["Y", 0.8064, 0.5249, 0.6696], ["O", 0.9581, 0.6005, 0.6356], ["O", 0.9381, 0.2666, 0.8935], ["O", 0.1285, 0.0967, 0.5717], ["O", 0.4728, 0.3181, 0.8722], ["O", 0.661, 0.1978, 0.7421], ["Y", 0.0246, 0.7065, 0.5152], ["O", 0.9197, 0.0444, 0.4875], ["Y", 0.9574, 0.9229, 0.8943], ["Y", 0.1742, 0.1814, 0.6352], ["O", 0.2134, 0.0096, 0.7707], ["O", 0.5679, 0.703, 0.8148], ["Y", 0.621, 0.5747, 0.7706], ["Y", 0.8142, 0.9251, 0.5184], ["Y", 0.7303, 0.9931, 0.61], ["Y", 0.8516, 0.7209, 0.5985], ["Al", 0.3349, 0.3111, 0.5538], ["O", 0.3871, 0.5846, 0.7631], ["O", 0.403, 0.7371, 0.5487], ["O", 0.0086, 0.7829, 0.8538], ["Al", 0.8277, 0.158, 0.8907], ["O", 0.0319, 0.5253, 0.8179], ["O", 0.3265, 0.1903, 0.5858], ["O", 0.2973, 0.741, 0.8892], ["O", 0.7566, 0.9628, 0.7294], ["O", 0.8455, 0.0594, 0.9303], ["O", 0.6408, 0.7129, 0.7215], ["O", 0.882, 0.4026, 0.48], ["Al", 0.5497, 0.4233, 0.5265], ["O", 0.7311, 0.7451, 0.8829], ["O", 0.6004, 0.1101, 0.5809], ["O", 0.4309, 0.2207, 0.7825], ["O", 0.2181, 0.776, 0.722], ["O", 0.2867, 0.5062, 0.8471], ["O", 0.2338, 0.3301, 0.7715], ["O", 0.7734, 0.1163, 0.6614], ["O", 0.9277, 0.8493, 0.9635], ["Y", 0.575, 0.7358, 0.6629], ["Y", 0.8648, 0.6519, 0.8532], ["O", 0.9548, 0.8335, 0.5561], ["Y", 0.6102, 0.254, 0.8015], ["O", 0.9139, 0.3619, 0.6799], ["O", 0.9941, 0.3467, 0.759], ["O", 0.2372, 0.4216, 0.5539], ["Y", 0.8107, 0.4375, 0.5467], ["O", 0.3897, 0.0019, 0.5416], ["O", 0.1021, 0.5557, 0.7282], ["Y", 0.2671, 0.5722, 0.5155], ["Y", 0.3899, 0.6795, 0.8251], ["Y", 0.0579, 0.7056, 0.6853], ["O", 0.3653, 0.2496, 0.5055], ["O", 0.1009, 0.5531, 0.4824], ["O", 0.6376, 0.5276, 0.5488], ["Y", 0.584, 0.7007, 0.5365], ["O", 0.3853, 0.7714, 0.6594], ["O", 0.8629, 0.7775, 0.4841], ["O", 0.1964, 0.6044, 0.6457], ["O", 0.598, 0.0603, 0.8205], ["O", 0.703, 0.8265, 0.5633], ["O", 0.6164, 0.6563, 0.4713], ["O", 0.9387, 0.1129, 0.7469], ["O", 0.2369, 0.3121, 0.8973], ["O", 0.1013, 0.3454, 0.6331], ["Y", 0.7988, 0.0521, 0.7941], ["Y", 0.5229, 0.1399, 0.8864], ["O", 0.4739, 0.3634, 0.5677], ["O", 0.7376, 0.3887, 0.62], ["O", 0.5206, 0.5579, 0.8994], ["Al", 0.3277, 0.7335, 0.9418], ["Y", 0.3372, 0.5991, 0.6953], ["Y", 0.2593, 0.7483, 0.6069], ["Y", 0.6204, 0.0582, 0.7043], ["Y", 0.4672, 0.0971, 0.6252], ["Y", 0.1105, 0.1841, 0.8987], ["O", 0.8845, 0.06, 0.854], ["O", 0.3883, 0.3704, 0.9722], ["O", 0.8251, 0.4615, 0.8618], ["O", 0.2736, 0.5936, 0.9505], ["Y", 0.3067, 0.9336, 0.8798], ["O", 0.7344, 0.5021, 0.9381], ["Y", 0.3645, 0.4496, 0.9083], ["Y", 0.5232, 0.1353, 0.5239], ["Y", 0.4999, 0.9443, 0.9617], ["O", 0.8059, 0.2509, 0.8018]]}, "definitions": "The barrier for holes is the channel's valence edge less the insulator's, and that for electrons is the insulator's conduction edge less the channel's. By our own rule, the glass's valence edge passes over one filled level for every 20 anions, which in oxides usually puts it 0.2 to 0.7 eV under the highest, and with nitrogen can put it further. Its conduction edge passes over up to as many empty levels that are spread over fewer than ten atoms.", "run_times": ["r²SCAN and HSE06 on the channel's crystal in our DFT code (8 atoms): 279 s on 16 vCPUs (AMD EPYC).", "melt, quench and vibrations of the glass with PET-MAD, 6 runs (100 atoms): 1,407 to 1,757 s each on 4 vCPUs (AMD EPYC).", "r²SCAN relaxation of the glass in our DFT code, 6 runs (100 atoms): 154 to 314 s each on 16 vCPUs (AMD EPYC).", "levels of the glass in our DFT code, once with HSE06 and twice with dielectric-dependent PBE0, 6 runs (100 atoms): 286 to 358 s each on 16 vCPUs (AMD EPYC, Intel Xeon).", "melt and quench of the insulator on the channel with PET-MAD, 10 runs (240 atoms): 413 to 1,044 s each on 16 vCPUs (Intel Xeon).", "r²SCAN relaxation of the stack in our DFT code, 10 runs (240 atoms): 258 to 469 s each on 16 vCPUs (AMD EPYC, Intel Xeon)."]}